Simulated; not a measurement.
{"formula": "Hf6MnZn5", "space_group": "Immm", "property": "relaxed structure and formation energy", "method": {"name": "r²SCAN", "program": "dft", "known_error": "On alloys and other crystals with few anions or none in our tests, it missed measured formation enthalpies by 0.05 eV per atom and volumes by 1.5% on average. Its competing phases and elements may have used any of our builds. Put on one zero, their energies agreed within 0.13 meV per atom in nine of ten, but about one magnetic run in fifty ended in another state."}, "notes": ["A learned potential took the relaxation's first steps, and DFT finished it. No distortion of lower symmetry was looked for, except any that an order of spins or orbitals brings, so the crystal may be unstable against one.", "The values with spin–orbit coupling rest on a further run, with no atom moved. All the others leave it out.", "The hull is built from a list of measured and predicted phases of these elements, in the same method. Most of those were relaxed by a learned potential and then loosely by DFT, which in a few left the potential's cell as it was.", "In our tests the cohesive energies of 22 transition metals missed by 0.4 eV per atom on average, and a compound carries its elements' errors in proportion.", "The states at the Fermi level are averaged over about 0.1 eV.", "A label such as Hf1 counts that element's sites, in the structure's order.", "The formation energy is relative to hcp Hf, antiferromagnetic δ-Mn (lower in r²SCAN than its usual form) and hcp Zn.", "Our list of phases has no other structure of this formula, so none was compared."], "values": {"formation_energy_eV_per_atom": -0.211, "energy_above_hull_meV_per_atom": 22, "cohesive_energy_eV_per_atom": 4.27, "band_gap_eV": 0.0, "states_at_fermi_level_per_eV_per_atom": 0.39, "unenhanced_sommerfeld_coefficient_mJ_per_K2_per_mol_of_atoms": 0.91, "density_g_per_cm3": 11.61, "volume_Å3_per_atom": 17.31, "magnetic_order": "none", "formation_energy_with_spin_orbit_eV_per_atom": -0.213, "band_gap_with_spin_orbit_eV": 0.0, "states_at_fermi_level_with_spin_orbit_per_eV_per_atom": 0.4, "dimensions_of_bonding": 3, "is_polar": false, "nearest_neighbours_Å": {"Hf–Mn": 2.74, "Hf–Zn": 2.79}, "neighbours": {"Hf1": "2 Mn at 2.79 Å, 6 Zn (2 at 2.84, 2 at 2.85 and 2 at 2.86 Å) and 6 Hf (1 at 3.15, 4 at 3.21 and 1 at 3.39 Å)", "Hf2": "1 Mn at 2.74 Å, 7 Zn at 2.79 to 2.85 Å and 6 Hf at 3.19 to 3.35 Å", "Mn": "8 Hf (4 at 2.74 and 4 at 2.79 Å) and 6 Zn (2 at 3.27 and 4 at 3.30 Å)", "Zn1": "8 Hf (4 at 2.79 and 4 at 2.86 Å), 4 Zn at 3.25 Å and 2 Mn at 3.27 Å", "Zn2": "8 Hf (4 at 2.81 and 4 at 2.84 Å) and 4 Zn (2 at 3.21 and 2 at 3.27 Å)", "Zn3": "8 Hf at 2.85 Å and 6 Zn (2 at 3.21, 2 at 3.25 and 2 at 3.27 Å)"}, "lowest_mixture_of_other_formulas": [{"formula": "Hf6Zn7", "space_group": "R-3m", "share_of_atoms": 0.609, "formation_energy_eV_per_atom": -0.256, "structure_is_from": "OQMD"}, {"formula": "Hf2Zn", "space_group": "I4/mmm", "share_of_atoms": 0.266, "formation_energy_eV_per_atom": -0.202, "structure_is_from": "the Materials Project"}, {"formula": "HfMn2", "space_group": "P6_3/mmc", "share_of_atoms": 0.125, "formation_energy_eV_per_atom": -0.192, "structure_is_from": "the Materials Project"}], "energy_above_that_mixture_meV_per_atom": 22}, "structure": {"cell": {"a": 4.615, "b": 6.534, "c": 13.777}, "sites": [["Hf", "4g", 0, 0.2407, 0], ["Hf", "8l", 0, 0.256, 0.3378], ["Mn", "2b", 0, 0.5, 0.5], ["Zn", "2c", 0.5, 0.5, 0], ["Zn", "4i", 0, 0, 0.1713], ["Zn", "4j", 0.5, 0, 0.3334]], "relaxed_in": "r²SCAN", "before_relaxation": {"source": "a calculated one from the Alexandria database", "space_group": "Immm", "cell": {"a": 4.648, "b": 6.583, "c": 13.85}, "sites": [["Hf", "4g", 0, 0.239, 0], ["Hf", "8l", 0, 0.2576, 0.3389], ["Mn", "2b", 0, 0.5, 0.5], ["Zn", "2c", 0.5, 0.5, 0], ["Zn", "4i", 0, 0, 0.1734], ["Zn", "4j", 0.5, 0, 0.3334]]}}, "notes_on_the_results": {"notes": ["No lower state came from starting with parallel or opposed spins."]}, "run_times": {"relaxation_and_ground_state": ["The learned potential PET-OMat, first guess at the structure, which DFT may not use (12 atoms): 8 s on 4 vCPUs (AMD EPYC).", "r²SCAN single point, 8 runs (12 atoms): from 17 s (160 k-points, light settings) to 42 s (160 k-points, spin-polarised, light settings) on 4 vCPUs (AMD EPYC), summing to 3.8 min.", "r²SCAN single point, 7 runs: from 21 s (12 atoms, 480 k-points) to 79 s (24 atoms, 96 k-points, spin-polarised, light settings) on 16 vCPUs (AMD EPYC), summing to 5.2 min.", "r²SCAN relaxation, 3 runs (12 atoms): from 15 s (192 k-points, 5 steps) to 41 s (160 k-points, spin-polarised, 7 steps) on 16 vCPUs (AMD EPYC), summing to 89 s.", "r²SCAN single point, 2 runs (12 atoms, spin-polarised, light settings): 83 s (135 k-points) and 98 s (144 k-points) on 4 vCPUs (AMD EPYC).", "r²SCAN single point, 2 runs (spin-polarised, light settings): 41 s (12 atoms, 192 k-points) and 12 min (24 atoms, 72 k-points) on 16 vCPUs (AMD EPYC).", "r²SCAN single point with band energies (12 atoms, 240 k-points, bands at 175 k-points): 22 s on 16 vCPUs (AMD EPYC).", "r²SCAN single point with density of states (12 atoms, 135 k-points, 1,080-point k-mesh for the density of states): 16 s on 16 vCPUs (AMD EPYC).", "r²SCAN+SOC single point with density of states (12 atoms, 135 k-points, 1,080-point k-mesh for the density of states): 69 s on 16 vCPUs (AMD EPYC).", "Together these used 6.2 vCPU-hours."]}}